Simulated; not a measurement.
{"formula": "CaMn4O8", "space_group": "R-3m", "property": "magnetic moments under pressure", "method": {"name": "r²SCAN+U (U = 1.7 eV on Mn), from cells of slightly less and more volume with the shape and atoms relaxed, at 0 K", "program": "dft", "known_error": "In our tests of r²SCAN on three strongly magnetic metals, the net moment's fall with pressure was within 12% of the measured one in two of them, but three times too small in YFe₂, and in 29 crystals whose d ln m/d ln V was 1 or more, another meta-GGA found no magnetic order in half, and typically differed by a factor of two in the rest."}, "notes": ["The remaining notes are on the crystal's structure and ground state.", "r²SCAN+U can choose the wrong magnetic order, or give one to a crystal that really has none."], "caution": "Some of these results are doubtful; see the notes after them.", "structure": {"cell": {"a": 5.855, "c": 16.826}, "sites": [["Ca", "3a", 0, 0, 0], ["Mn", "3b", 0, 0, 0.5], ["Mn", "9d", 0.5, 0, 0.5], ["O", "6c", 0, 0, 0.2247], ["O", "18h", 0.1518, 0.8482, 0.1064]], "relaxed_in": "r²SCAN+U (U = 1.7 eV on Mn)", "starting_structure": "a calculated one from the Alexandria database"}, "values": {"log_moment_slope_with_log_volume": 0.37, "hydrostatic_bulk_modulus_GPa": 87.5}, "ground_state": {"method": "r²SCAN+U", "program": "dft", "energy_above_hull_meV_per_atom": 77, "magnetic_order": "ferrimagnetic", "kind_of_order_is_decided_in_this_method": false}, "notes_on_the_results": {"notes": ["With 2% less and more volume (steps of 0.02 in ln V), and the shape and atoms relaxed, in the same magnetic order, the pressure changes by +1.81 and −1.69 GPa, which is a bulk modulus of 87.5 GPa. Each 1% of volume changes a by 0.21% and c by 0.57%.", "The integral of the spin density's size, which is 1.12 μB per atom, changes by −0.75% when squeezed and by +0.74% when stretched, so d ln m/d ln V is 0.37. The net moment changes by +0.015 and −0.014 μB per formula unit.", "Its elastic constants didn't settle whether the structure is mechanically stable, and these results are for it with its symmetry kept.", "The remaining notes are on the crystal's structure and ground state.", "Another structure of this formula, one from the Materials Project in space group P-1, lies 33 meV per atom below the crystal.", "The magnetic order is undecided, since the lowest states are too close to rank with confidence.", "The crystal comes out as a metal with its U, which suits insulators: a U favours moments, and an order of charges or orbitals that would open a gap can be missed."]}, "run_times": {"this_property": ["r²SCAN+U relaxation in a fixed cell, 5 runs (13 atoms, 675 k-points, spin-polarised): from 14 s (1 step) to 31 s (4 steps) on 16 vCPUs (AMD EPYC), summing to 1.7 min."]}}